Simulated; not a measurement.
{"formula": "TiPtSi", "space_group": "F-43m", "property": "band gap under pressure", "method": {"name": "r²SCAN, from cells of slightly less and more volume with the shape and atoms relaxed, at 0 K", "program": "dft", "known_error": "In our tests of r²SCAN on nine mostly stiff crystals without moments, the gap's dE/d ln V was on average 1.0 eV from the measured one and its dE/dP 7 meV per GPa, though a soft crystal's error per GPa can be many times that."}, "notes": ["The slopes leave out spin–orbit coupling, which can change them.", "The remaining notes are on the crystal's structure and ground state.", "In an intermetallic compound, boride, carbide or silicide of a transition metal, the gap in r²SCAN can be too wide as well as too narrow.", "With spin–orbit coupling a gap in r²SCAN is usually too narrow, so it needn't be nearer the real one than the gap without."], "caution": "Some of these results are doubtful; see the notes after them.", "structure": {"cell": {"a": 5.868}, "sites": [["Ti", "4a", 0, 0, 0], ["Pt", "4c", 0.25, 0.25, 0.25], ["Si", "4b", 0.5, 0.5, 0.5]], "relaxed_in": "r²SCAN", "starting_structure": "a calculated one from the Alexandria database"}, "values": {"gap_slope_with_pressure_meV_per_GPa": 3.5, "gap_slope_with_log_volume_eV": -0.63, "least_direct_gap_slope_with_log_volume_eV": -2.13, "hydrostatic_bulk_modulus_GPa": 180}, "ground_state": {"method": "r²SCAN", "program": "dft", "energy_above_hull_meV_per_atom": 12, "band_gap_eV": 1.09, "band_gap_with_spin_orbit_eV": 0.94, "magnetic_order": "none"}, "notes_on_the_results": {"notes": ["With 2% less and more volume (steps of 0.02 in ln V), and the shape and atoms relaxed, the pressure changes by +3.75 and −3.43 GPa, which is a bulk modulus of 180 GPa.", "The r²SCAN gap changes by +12 meV when squeezed and by −13 meV when stretched, so dE/d ln V is −0.63 eV and dE/dP is 3.5 meV per GPa.", "The least direct gap changes by +43 meV when squeezed and by −43 meV when stretched, so its dE/d ln V is −2.13 eV and its dE/dP is 11.9 meV per GPa.", "A slope of under 1 eV in the volume is within the method's error, so even its sign is unsure.", "The remaining notes are on the crystal's structure and ground state.", "The crystal lies 12 meV per atom above another structure of this formula, one from the Materials Project in space group Pnma."]}, "run_times": {"this_property": ["r²SCAN relaxation in a fixed cell, 3 runs (3 atoms, 9×9×9 k-mesh, 1 step): 5 to 6 s each on 4 vCPUs (AMD EPYC), summing to 17 s.", "r²SCAN single point with band energies, 3 runs (3 atoms, 6×6×6 k-mesh, bands at 34 k-points): 4 to 5 s each on 4 vCPUs (AMD EPYC), summing to 14 s.", "Together these used 2.1 vCPU-minutes."]}}